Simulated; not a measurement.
{"material": "amorphous Si₇₅Mg₂₅ oxide", "family": "silicate glasses and oxynitrides", "design": {"base": "Si", "second": "Mg", "second_percent": 25, "third": null, "third_percent": 0, "fourth": null, "fourth_percent": 0, "nitrogen": 0}, "nominal_atomic_percent": {"Mg": 9.09, "O": 63.64, "Si": 27.27}, "method": "The learned potential PET-MAD-S 1.6 cooled 6 melts of about 99 atoms (starting temperature 3600 to 4400 K) at 79 to 96 K/ps, with its pressure corrected to DFT's, to 45% of their starting temperature, and then to 300 K in a few ps. r²SCAN+rVV10 then relaxed each glass's atoms and volume at 0 K. Springs kept the hot anions from pairing. So fast a quench leaves more disorder than a real glass has, and the composition may really crystallise or unmix. VASP then calculated the cells in r²SCAN+rVV10 at one k-point, without spin. A cell counts as relaxed if no force is over 0.15 eV/Å. A learned potential proposes how the ions follow a strain or a field, and directions in which it slides are pinned. That can leave one cell's modulus a fifth too high. The moduli are Voigt's averages, an upper bound. Neighbours are counted within 1.32 times the cation's usual distance to its three nearest anions, and their means are over the cations. The mean bond length averages each kind of bond's median. The formation energy is from the elements' crystals and molecules, whose runs had their own cutoff and k-meshes, with no correction. The electrons' responses are plain r²SCAN's. The spectrum is of independent electrons on a finer mesh, with the empty bands raised by HSE06's shift. Tauc's line is fitted where α is 30,000 to 200,000 per cm, and no gap is given where it ends well below the cells' lowest transitions. The index is at 633 nm, from ε∞ in a finite field, with that spectrum's dispersion.", "check_against_measurements": {"summary": "Against measurements on dense films and bulk glasses of oxides and oxynitrides, this method's mean error, and its root-mean-square error in a change, were: density 1% low and 5% (45 cases); Young's modulus 18% low and 21% (29 cases); index 1% high and 3% (34 cases); dielectric constant κ 3% low and 37% (76 cases); Tauc gap 13% low and 23% (31 cases, and 1 with no value). Over amorphous materials of all sorts, they were 1% high and 2% for 50 bond lengths, and 1% high and 13% for 53 coordination numbers. No formation energy or thermal conductivity was compared.", "properties": {"density": {"bar": "met", "least_change_taken_as_resolved": "12%"}, "Young's modulus": {"bar": "missed, with an error in a change of 21% (23% among films), against a bar of 11% and 64% for predicting no change", "least_change_taken_as_resolved": "26%"}, "refractive index": {"bar": "missed, with an error in a change of 4.1% among films, against a bar of 3.5% and 19% for predicting no change", "least_change_taken_as_resolved": "7%"}, "dielectric constant κ": {"bar": "missed, with an error in a change of 37% (45% among films), against a bar of 15% and 90% for predicting no change", "least_change_taken_as_resolved": "57%"}, "Tauc gap": {"bar": "missed, with an error in a change of 23%, against a bar of 9% and 39% for predicting no change", "least_change_taken_as_resolved": "26%"}, "mean bond length": {"bar": "missed, with an error in a change of 2.7% among films, against a bar of 2% and 22% for predicting no change", "least_change_taken_as_resolved": "4%"}, "mean coordination number": {"bar": "missed, with an error in a change of 13% (15% among films), against a bar of 10% and 69% for predicting no change", "least_change_taken_as_resolved": "17%"}}}, "density_g_per_cm3": {"mean": 2.466, "standard_error": 0.035, "cells": 6}, "youngs_modulus_gpa": {"mean": 78.815, "standard_error": 3.187, "cells": 6}, "refractive_index": {"mean": 1.524, "standard_error": 0.008, "cells": 4}, "static_dielectric_constant": {"mean": 5.34, "standard_error": 0.096, "cells": 4}, "tauc_gap_ev": {"mean": 6.443, "standard_error": 0.137, "cells": 4}, "mean_coordination": {"mean": 4.148, "standard_error": 0.026, "cells": 6}, "mean_bond_length_angstrom": {"mean": 1.734, "standard_error": 0.004, "cells": 6}, "formation_energy_ev_per_atom": {"mean": -2.953, "standard_error": 0.004, "cells": 6}, "reuss_lower_bound_on_youngs_modulus_gpa": 72.42, "neighbours": {"Mg": {"O": {"number": 4.556, "median_distance_angstrom": 2.028}}, "O": {"Mg": {"number": 0.651, "median_distance_angstrom": 2.028}, "Si": {"number": 1.72, "median_distance_angstrom": 1.623}}, "Si": {"O": {"number": 4.012, "median_distance_angstrom": 1.623}}}, "spectrum": {"note": "Near and below the gap it includes the defect states that so fast a quench leaves.", "photon_energy_ev": [5.4, 5.9, 6.4, 6.9, 7.4, 7.9, 8.4, 8.9, 9.4], "epsilon_2": [0.0, 0.01, 0.031, 0.083, 0.136, 0.239, 0.397, 0.577, 0.79]}, "notes_on_the_results": {"remarks": ["HSE06's highest filled and lowest empty levels at Γ, which may be a defect's, lie 5.91, 5.59, 5.63, 6.00 eV apart in the cells. It puts the six levels on each side of the gap 1.13 eV further apart, on average, than r²SCAN does.", "Tauc's line is fitted to the cells' mean r²SCAN spectrum of independent electrons, raised by that much, where α is 30,000 to 200,000 cm⁻¹. α first reaches 10,000 cm⁻¹ at 6.60 eV and 100,000 cm⁻¹ at 8.45 eV.", "The cells' own indices are 1.513, 1.543, 1.529, 1.509, and those cells' mean density is 2.469 g/cm³."]}, "run_times": ["melt and quench on the learned potential PET-MAD-S 1.6 (with VASP's single points, to correct its pressure), 6 runs (99 atoms): 4,742 to 6,490 s each on 4 vCPUs (AMD EPYC, Intel Xeon).", "r²SCAN+rVV10 relaxation in VASP, 6 runs (99 atoms): 214 to 623 s each on 16 vCPUs (AMD EPYC, Intel Xeon).", "r²SCAN response to a field in VASP, 4 runs (99 atoms): 677 to 1,284 s each on 16 vCPUs (AMD EPYC, Intel Xeon).", "r²SCAN response to a field in VASP (again, by damped steps, as the Born charges had missed their sum rule), 3 runs (99 atoms): 911 to 2,618 s each on 16 vCPUs (AMD EPYC, Intel Xeon).", "r²SCAN+rVV10 force constants in VASP, 4 runs (99 atoms): 373 to 854 s each on 16 vCPUs (AMD EPYC, Intel Xeon).", "r²SCAN+rVV10 elastic constants in VASP, 6 runs (99 atoms): 732 to 1,720 s each on 16 vCPUs (AMD EPYC, Intel Xeon).", "HSE06 levels in VASP, 4 runs (99 atoms): 128 to 178 s each on 16 vCPUs (AMD EPYC).", "r²SCAN optical spectrum in VASP, 4 runs (99 atoms): 324 to 701 s each on 16 vCPUs (AMD EPYC, Intel Xeon)."]}